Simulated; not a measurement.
{"formula": "ScHf2CuAu2Zn3", "space_group": "Amm2", "property": "electric field gradients and quadrupole couplings", "method": {"name": "r²SCAN", "program": "dft", "known_error": "These runs use's own PAW data, which differ from the ground state's."}, "notes": ["The gradients are for atoms at rest. Vzz is the tensor's principal value of largest size. A coupling is the size of eQVzz/h, for the isotope's tabulated quadrupole moment Q (Stone, IAEA, INDC(NDS)-0833, 2021). A site's number counts its element's sites in the structure's order.", "Spin–orbit coupling is left out, which can move the gradients at and beside Hf and Au. In our tests it moved some heavy elements' by next to nothing, and Bi's in Bi₂Se₃ by over half."], "structure": {"cell": {"a": 3.46, "b": 12.428, "c": 7.185}, "sites": [["Sc", "2a", 0, 0, 0], ["Hf", "4d", 0, 0.197, 0.4092], ["Cu", "2a", 0, 0, 0.6015], ["Au", "4e", 0.5, 0.1673, 0.1067], ["Zn", "2b", 0.5, 0, 0.3527], ["Zn", "4e", 0.5, 0.126, 0.7322]], "relaxed_in": "r²SCAN", "starting_structure": "a calculated one from the Open Quantum Materials Database"}, "values": {"sites": {"Sc": {"Vzz_1e21_V_per_m2": 2.04, "asymmetry": 0.68, "isotope": "45Sc", "quadrupole_coupling_size_MHz": 10.9, "highest_NQR_line_MHz": 2.21}, "Hf": {"Vzz_1e21_V_per_m2": 11.0, "asymmetry": 0.06, "isotope": "177Hf", "quadrupole_coupling_size_MHz": 893, "highest_NQR_line_MHz": 191}, "Cu": {"Vzz_1e21_V_per_m2": 2.3, "asymmetry": 0.4, "isotope": "63Cu", "quadrupole_coupling_size_MHz": 12.3, "highest_NQR_line_MHz": 6.29}, "Au": {"Vzz_1e21_V_per_m2": 28.1, "asymmetry": 0.19, "Vzz_axis": "along a", "isotope": "197Au", "quadrupole_coupling_size_MHz": 371, "highest_NQR_line_MHz": 187}, "Zn1": {"Vzz_1e21_V_per_m2": -2.81, "asymmetry": 0.2, "isotope": "67Zn", "quadrupole_coupling_size_MHz": 8.3, "highest_NQR_line_MHz": 2.47}, "Zn2": {"Vzz_1e21_V_per_m2": -2.18, "asymmetry": 0.41, "isotope": "67Zn", "quadrupole_coupling_size_MHz": 6.42, "highest_NQR_line_MHz": 1.87}}}, "ground_state": {"method": "r²SCAN", "program": "dft", "energy_above_hull_meV_per_atom": 20, "magnetic_order": "none"}, "notes_on_the_results": {"notes": ["By Löwdin's projections in the DFT code, Au's d orbitals hold 9.49 electrons, and dxy + dx²−y² − (dxz + dyz)/2 − dz² is 0.00, with z along the axis of Vzz. These counts move charge from anions to cations, so they compare only between sites with like neighbours, and to about 0.03 electron. A positive imbalance makes Vzz more positive, but uneven p orbitals, which aren't counted, often outweigh it.", "The gradient at Au is less sure than the known error says. Those of linear gold(I) were 11 to 38% too small, and those of square-planar gold(III) up to 1.9 mm/s off, most of all where the measured one is near zero.", "At Sc, Hf, Cu, Zn1 and Zn2, a coarser mesh of k-points may change the gradient by up to a quarter, or by 0.04 × 10²¹ V/m² where it is small."]}, "run_times": {"this_property": ["r²SCAN single point with electric field gradients (9 atoms, 2,688 k-points): 50 s on 16 vCPUs (Intel Xeon).", "r²SCAN single point with electric field gradients on a coarser k-mesh as a check (9 atoms, 1,248 k-points): 2.9 min on 4 vCPUs (Intel Xeon).", "r²SCAN single point (9 atoms, 576 k-points): 88 s on 4 vCPUs (AMD EPYC).", "Together these used 31 vCPU-minutes."]}}